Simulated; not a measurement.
{"formula": "LaTi4Se8", "space_group": "R-3m", "property": "magnetic ground state among collinear orders", "method": {"name": "r²SCAN", "program": "dft", "known_error": "On metals with no moment on V to Ni or in an f shell in our tests, it told rightly whether a magnet has a net moment or is an antiferromagnet in 4 of 7, gave moments to 7 of 18 that have no magnetic order, and made weak magnets' moments several times too large. Its competing phases and elements may have used any of our builds. Put on one zero, their energies agreed within 0.13 meV per atom in nine of ten, but about one magnetic run in fifty ended in another state."}, "notes": ["The moments are spins alone, and a site's is that within a sphere whose radius is about 0.4 of its atom's shortest bond.", "A label such as Ti1 counts that element's sites, in the structure's order.", "Without a U, r²SCAN can turn an insulating sulfide or selenide with moments into a metal, as r²SCAN did GaV₄S₈ in our tests, though most such metals had no gap in HSE06 either.", "r²SCAN can give a metal moments that are too large, or that the real one lacks, and can choose the wrong order."], "caution": "Some of these results are doubtful; see the notes after them.", "values": {"magnetic_order": "antiferromagnetic", "kind_of_order_is_decided_in_this_method": false, "net_moment_μB_per_formula_unit": 0.0, "site_moments_μB": {"Ti1": [0.72, -0.72], "Ti2": [0.58, -0.58], "Se1": [0.05, -0.05]}, "list_of_orders": [{"order": "the ground state's order (spins opposed in none of the Ti1–Ti2 pairs at 3.65 Å, none of the Ti2–Ti2 pairs at 3.65 Å and all of the Ti1–Ti2 pairs at 7.36 Å)", "energy_meV_per_magnetic_atom": -0.6}, {"order": "parallel spins", "energy_meV_per_magnetic_atom": 0}, {"order": "spins opposed in 1/3 of the Ti1–Ti2 pairs at 3.65 Å, 2/3 of the Ti2–Ti2 pairs at 3.65 Å and 2/3 of the Ti1–Ti2 pairs at 7.36 Å (0.4 μB on Ti)", "energy_meV_per_magnetic_atom": 2.6}]}, "structure": {"cell": {"a": 7.309, "c": 21.145}, "sites": [["La", "3a", 0, 0, 0], ["Ti", "3b", 0, 0, 0.5], ["Ti", "9d", 0.5, 0, 0.5], ["Se", "6c", 0, 0, 0.2365], ["Se", "18h", 0.1629, 0.8371, 0.5717]], "relaxed_in": "r²SCAN", "starting_structure": "a calculated one from the Alexandria database"}, "ground_state": {"method": "r²SCAN", "program": "dft", "energy_above_hull_meV_per_atom": 29}, "notes_on_the_results": {"notes": ["By their coarse meshes of k-points, the list's energies can be several meV off.", "The magnetic order is undecided, since the lowest states are too close to rank with confidence. One of them has a net moment of 2.9 μB per formula unit, and the values are for another. Spins are parallel out to 7.31 Å, and opposed in all of the Ti1–Ti2 pairs at 7.36 Å and in all of the Ti2–Ti2 pairs at 7.36 Å. The spins form alternating (001) layers, 7.0 Å apart.", "This is the lowest state found from ten collinear starts. The list's distances and energies, per Ti, are from rougher runs with fewer k-points, on the structure relaxed from parallel spins. With the full k-points, and relaxed only where that promised a gain, this state lies 1.4 meV per Ti below parallel spins. Relaxing this order promised next to no gain, so its structure is the one to which the parallel start relaxed. The list leaves out further states, from +4.0 up."]}}